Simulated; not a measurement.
{"formula": "HfZrMoPt", "space_group": "F-43m", "property": "plasma frequency and Fermi velocity", "method": {"name": "r²SCAN", "program": "The DFT code and BoltzTraP2 26.3.1", "known_error": "In our tests on 28 metals, its plasma frequencies missed the measured ones by 13% in the median and were mostly too high, most of all in the magnets Fe and FeSn, at 1.7 and 2.6 times the measured."}, "notes": ["BoltzTraP2 interpolated the bands from 256 irreducible k-points. The sums over the Fermi surface are at 300 K, without spin–orbit coupling. The plasma frequency is Drude's, unscreened. All electrons are taken to have one mean free path λ, which isn't calculated. Correlations that make electrons heavier are left out."], "values": {"plasma_frequency_eV": 3.4, "rms_fermi_velocity_1e5_m_per_s": 4.72, "resistivity_times_mean_free_path_1e-16_ohm_m2": 21.1}, "structure": {"cell": {"a": 6.609}, "sites": [["Hf", "4a", 0, 0, 0], ["Zr", "4b", 0.5, 0.5, 0.5], ["Mo", "4c", 0.25, 0.25, 0.25], ["Pt", "4d", 0.75, 0.75, 0.75]], "relaxed_in": "r²SCAN", "starting_structure": "a calculated one from the Alexandria database"}, "ground_state": {"method": "r²SCAN", "program": "dft", "energy_above_hull_meV_per_atom": 51, "magnetic_order": "none"}, "notes_on_the_results": {"notes": ["On their own k-mesh, these sums have 0.36 states per eV and atom at the Fermi level."]}, "run_times": {"this_property": ["r²SCAN single point with band energies, 5 runs (4 atoms, 9×9×9 k-mesh): from 12 s (bands at 104 k-points) to 29 s (bands at 320 k-points) on 4 vCPUs (Intel Xeon), summing to 95 s.", "BoltzTraP2, band interpolation and Boltzmann transport, 3 runs (4 atoms, 4 bands): from 6 s (256 irreducible k-points) to 9 s (104 irreducible k-points) on 4 vCPUs (AMD EPYC), summing to 24 s.", "Together these used 7.9 vCPU-minutes."]}}